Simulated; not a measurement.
{"formula": "C2H12Cl4N4O2OsS2", "space_group": "P-4", "property": "magnetic ground state among collinear orders", "method": {"name": "r²SCAN+rVV10", "program": "dft", "known_error": "On insulators without a U in our tests, it told rightly whether a magnet has a net moment or is an antiferromagnet in 124 of 135, missed measured ordered moments by 0.4 μB on average, and gave an order to 9 of 22 that really have none. Its competing phases and elements may have used any of our builds. Put on one zero, their energies agreed within 0.13 meV per atom in nine of ten, but about one magnetic run in fifty ended in another state."}, "notes": ["The moments are spins alone, and a site's is that within a sphere whose radius is about 0.4 of its atom's shortest bond.", "A label such as Cl2 counts that element's sites, in the structure's order.", "The values with spin–orbit coupling rest on a further run, with no atom moved and the spins started along c. All the others leave it out.", "Without a U, the gap in r²SCAN+rVV10 of a compound with moments on an open d shell can be several times too narrow.", "The magnetic orders were compared without spin–orbit coupling, which is strong on Os, and can change which is lowest."], "caution": "Some of these results are doubtful; see the notes after them.", "structure": {"cell": {"a": 8.356, "c": 9.19}, "sites": [["Os", "2g", 0, 0.5, 0.173], ["C", "4h", 0.0431, 0.3167, 0.8478], ["O", "4h", 0.2856, 0.4425, 0.5434], ["N", "4h", 0.0288, 0.7553, 0.7377], ["N", "4h", 0.178, 0.3945, 0.83], ["H", "4h", 0.0248, 0.2362, 0.6393], ["H", "4h", 0.1377, 0.8065, 0.7502], ["H", "4h", 0.1984, 0.4235, 0.4758], ["H", "4h", 0.2286, 0.4074, 0.7283], ["H", "4h", 0.2383, 0.4334, 0.9188], ["H", "4h", 0.3709, 0.6272, 0.4882], ["S", "4h", 0.0474, 0.7065, 0.0186], ["Cl", "4h", 0.0333, 0.698, 0.367], ["Cl", "4h", 0.2759, 0.4439, 0.1822]], "relaxed_in": "r²SCAN+rVV10", "starting_structure": "a calculated one from the Materials Cloud three-dimensional crystals database, as copied in the data set Massive Atomic Diversity"}, "values": {"magnetic_order": "antiferromagnetic", "kind_of_order_is_decided_in_this_method": true, "net_moment_μB_per_formula_unit": 0.0, "site_moments_μB": {"Os": [1.02, -1.02], "S": [0.05, -0.05], "Cl2": [0.05, -0.05]}, "with_spin_orbit": {"sizes_of_spin_moments_μB": {"Os": 0.97}}, "without_it_on_the_same_k_points": {"sizes_of_spin_moments_μB": {"Os": 1.02}}, "list_of_orders": [{"order": "the ground state's order (spins opposed in all of the Os–Os pairs at 6.72 Å and all at 8.42 Å)", "energy_meV_per_magnetic_atom": -10.2}, {"order": "spins opposed in all of the Os–Os pairs at 6.72 Å and none at 8.42 Å", "energy_meV_per_magnetic_atom": -10.1}, {"order": "spins opposed in half of the Os–Os pairs at 6.72 Å and half at 8.42 Å", "energy_meV_per_magnetic_atom": -5.1}, {"order": "spins opposed in none of the Os–Os pairs at 6.72 Å and all at 8.42 Å", "energy_meV_per_magnetic_atom": -0.1}, {"order": "parallel spins", "energy_meV_per_magnetic_atom": 0}]}, "ground_state": {"method": "r²SCAN+rVV10", "program": "dft", "energy_above_hull_meV_per_atom": 126}, "notes_on_the_results": {"notes": ["By their coarse meshes of k-points, the list's energies can be several meV off.", "Spins are opposed in all of the Os–Os pairs at 6.71 Å and in none at 8.36 Å. The spins form alternating (100) layers, 4.2 Å apart. With its spins parallel, the net moment is 2.00 μB per formula unit, which counts the spin outside the spheres too.", "This is the lowest state found from six collinear starts. The list's distances and energies, per Os, are from rougher runs with fewer k-points, on the structure relaxed from parallel spins. With the two compared states relaxed and with the full k-points, this state lies 11.0 meV per Os below parallel spins. The list leaves out the state without moments, which lies at +500."]}}